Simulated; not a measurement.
{"formula": "PtBrCl3", "space_group": "Cc", "property": "Bader charges", "method": {"name": "r²SCAN+rVV10, with Bader's analysis of the density", "program": "our DFT code", "known_error": "In our tests on over 100 crystals, our DFT code's and VASP's mean charges of an element differed by 0.01 e in the median, and by about 0.3 e at most, in perchlorates, where our DFT code's match a calculation with all the electrons."}, "notes": ["Sites are numbered by element in the order of the structure's list, and are given only where an element's atoms differ by 0.05 e or more.", "A Bader charge is not an oxidation state: in a salt it's usually smaller, and in an alloy it also counts how the atoms share the space.", "Our own script averages the atoms' charges, and gives any maximum of the density on a bond between two like atoms of a non-metal or metalloid to those atoms.", "The values leave out spin–orbit coupling.", "The remaining notes are on the crystal's structure and ground state.", "In our tests on compounds of Rh, Ir, Pd, Pt or Au with oxygen or a halogen, the gap in r²SCAN+rVV10 was typically 30 to 50% narrower than HSE06's, which may itself be too wide."], "caution": "The crystal's structure or ground state is in some doubt; see the notes after the results.", "values": {"mean_charges_e": {"Pt": 0.96, "Br": -0.15, "Cl": -0.27}, "charges_of_unlike_sites_e": {"Cl1": -0.24, "Cl2": -0.32, "Cl3": -0.24}, "mean_basin_volumes_Å3": {"Pt": 14.8, "Br": 32.0, "Cl": 25.5}}, "structure": {"cell": {"a": 6.995, "b": 14.12, "c": 6.058, "beta": 124.44}, "sites": [["Pt", "4a", 0, 0.061, 0], ["Br", "4a", 0.2488, 0.1802, 0.9995], ["Cl", "4a", 0.2259, 0.0592, 0.4679], ["Cl", "4a", 0.2694, 0.3265, 0.5083], ["Cl", "4a", 0.2716, 0.4394, 0.0331]], "relaxed_in": "r²SCAN+rVV10", "starting_structure": "a calculated one from the Alexandria database"}, "ground_state": {"method": "r²SCAN+rVV10", "program": "our DFT code", "energy_above_hull_meV_per_atom": 12, "magnetic_order": "none"}, "notes_on_the_results": {"notes": ["The remaining notes are on the crystal's structure and ground state.", "The crystal's relaxation moved far from the starting structure."]}, "run_times": {"this_property": ["Our DFT code, r²SCAN+rVV10 single point with Bader charges (10 atoms, 160 k-points): 16 s on 16 vCPUs (Intel Xeon)."]}}